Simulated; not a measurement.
{"formula": "CsBiZn2Cl8", "space_group": "R-3", "property": "Bader charges", "method": {"name": "r²SCAN+rVV10, with Bader's analysis of the density", "program": "our DFT code", "known_error": "In our tests on over 100 crystals, our DFT code's and VASP's mean charges of an element differed by 0.01 e in the median, and by about 0.3 e at most, in perchlorates, where our DFT code's match a calculation with all the electrons."}, "notes": ["A Bader charge is not an oxidation state: in a salt it's usually smaller, and in an alloy it also counts how the atoms share the space.", "Our own script averages the atoms' charges, and gives any maximum of the density on a bond between two like atoms of a non-metal or metalloid to those atoms.", "The values leave out spin–orbit coupling.", "The remaining notes are on the crystal's structure and ground state.", "Without spin–orbit coupling, the gap in r²SCAN+rVV10 of a compound of Pb, Bi or Po can be far wider than the real one, as it is in PbTe and Bi₂Te₃.", "With spin–orbit coupling a gap in r²SCAN+rVV10 is usually too narrow, so it needn't be nearer the real one than the gap without."], "caution": "The crystal's structure or ground state is in some doubt; see the notes after the results.", "values": {"mean_charges_e": {"Cs": 0.89, "Bi": 1.79, "Zn": 1.17, "Cl": -0.63}, "mean_basin_volumes_Å3": {"Cs": 37.1, "Bi": 20.3, "Zn": 12.6, "Cl": 30.8}}, "structure": {"cell": {"a": 6.408, "c": 27.755}, "sites": [["Cs", "3a", 0, 0, 0], ["Bi", "3b", 0, 0, 0.5], ["Zn", "6c", 0, 0, 0.2532], ["Cl", "6c", 0, 0, 0.3318], ["Cl", "18f", 0.0093, 0.3232, 0.8897]], "relaxed_in": "r²SCAN+rVV10", "starting_structure": "a calculated one from the Alexandria database"}, "ground_state": {"method": "r²SCAN+rVV10", "program": "our DFT code", "energy_above_hull_meV_per_atom": 21, "magnetic_order": "none"}, "notes_on_the_results": {"notes": ["The remaining notes are on the crystal's structure and ground state.", "The crystal's relaxation moved far from the starting structure."]}, "run_times": {"this_property": ["Our DFT code, r²SCAN+rVV10 single point with Bader charges (12 atoms, 196 k-points): 8 s on 16 vCPUs (Intel Xeon)."]}}